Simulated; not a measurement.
{"formula": "SrCaMgSbAs", "space_group": "Cmc2_1", "property": "point defect", "of": {"defect": "La on Ca's site"}, "method": {"name": "r²SCAN+rVV10 supercell at one k-point, searched from several starting structures in PBEsol, corrected for its size, and set against HSE06's band edges", "program": "VASP 6.6.1, with our DFT code for the band edges and the permittivity, and pydefect 0.10.1 for the correction"}, "notes": ["Charges from +1 to −1 were calculated, in a supercell of 50 atoms whose images lie 11.7 Å apart. There, at one mean-value k-point, away from Γ, VASP relaxed ten defect structures with PBEsol, and then, with r²SCAN+rVV10, the best at each charge that the defect held. A relaxation stops, often at its first step in the second functional, once it is predicted to gain under 4 meV more in the first or 8 meV in the second, and that gain is counted. One that runs out of steps may have up to 50 meV left. The size correction (after Kumagai and Oba) uses a static permittivity of 13.5 to 15.1 by axis.", "Only the nearest neighbours are listed, so longer bonds may be left out.", "The remaining notes are on the crystal's structure and ground state.", "The gap in r²SCAN+rVV10 is typically 20 to 30% too narrow, by our tests.", "With spin–orbit coupling a gap in r²SCAN+rVV10 is usually too narrow, so it needn't be nearer the real one than the gap without."], "caution": "Some of these results are doubtful; see the notes after them.", "values": {"host_band_gap_eV": 1.56, "stable_charges": [1, 0], "transition_levels": [{"charges": "+1/0", "above_valence_band_eV": 1.54, "below_conduction_band_eV": 0.02, "kind": "shallow donor"}], "formation_energy_with_fermi_level_at_valence_band_top_eV": {"+1": -0.46, "0": 1.08}, "formation_energy_with_fermi_level_in_mid_gap_eV": 0.32, "growth_for_these_energies": {"favours_the_defect": "most", "chemical_potentials_from_elements_at_0_K_eV": {"La": -1.31, "Ca": -0.8}, "in_equilibrium_with": ["solid SrMg₂As₂ from the Materials Project", "solid LaAs from the Materials Project", "solid Ca₅Sb₂As (structure by analogy)", "solid Sr₂MgSb₂ from OQMD"]}}, "structure": {"cell": {"a": 4.494, "b": 17.094, "c": 7.605}, "sites": [["Sr", "4a", 0, 0.2106, 0], ["Ca", "4a", 0, 0.0344, 0.3557], ["Mg", "4a", 0, 0.4036, 0.1879], ["Sb", "4a", 0, 0.4348, 0.5639], ["As", "4a", 0, 0.1676, 0.5975]], "relaxed_in": "r²SCAN+rVV10", "starting_structure": "a calculated one from the Open Quantum Materials Database"}, "ground_state": {"method": "r²SCAN+rVV10", "program": "our DFT code", "energy_above_hull_meV_per_atom": 0, "magnetic_order": "none"}, "notes_on_the_results": {"notes": ["Aligned by the mean electrostatic potential, HSE06's valence-band top lies 0.20 eV below r²SCAN+rVV10's, and its conduction-band bottom 0.08 eV above r²SCAN+rVV10's, whose gap is 1.29 eV with the supercell's settings. These values leave out spin–orbit coupling, which narrows the ground state's gap by 0.14 eV. Unless it is said below, a deep level stays put while those edges move, so its depth changes by that edge's shift.", "The level (+1/0) is shallow: no deeper state of its electron was found by a search that began in PBEsol, and a hydrogen-like model with a calculated band mass of 0.33 free-electron masses binds it by roughly 0.022 eV.", "At a charge of +1, it has 1 As at 2.94 Å, 4 Sb at 3.21 to 3.24 Å and 4 Mg at 3.44 to 3.62 Å, where Ca had 1 As at 2.93 Å, 4 Sb at 3.20 to 3.23 Å and 4 Mg at 3.42 to 3.54 Å.", "Where La has a partly filled d or f shell, its levels are less sure, since r²SCAN misplaces such a shell. At a charge of −1 the extra electrons spread widely from each of the search's usual starting structures that settled in PBEsol, whose conduction band lies too low. So four distorted starting structures were relaxed again at a k-point where that band lies 0.13 eV higher. None gave a settled structure with those electrons localised in the gap. A DX centre isn't ruled out.", "With the Fermi level at the valence-band top, the formation energy is 3.21 eV at a charge of −1. By these runs that charge is never stable, and in a larger cell the defect may not keep it.", "With the Fermi level less than 0.46 eV above the valence-band top its energy is below zero, so it would form until it had pushed the Fermi level back."], "on_the_method": {"known_error": "Twenty donors' levels were 0.15 eV from measured ones on average, but the seven deeper than 0.1 eV were 0.4 off and the worst 1.4; formation energies were 0.5 eV off for Schottky and Frenkel pairs, nearly all in halides, and a like calculation of neutral oxygen vacancies was 0.8 eV off."}}, "run_times": {"this_property": ["Our DFT code, r²SCAN single point, 2 runs (10 atoms): 16 s (45 k-points) and 40 s (160 k-points) on 4 vCPUs (Intel Xeon).", "Our DFT code, r²SCAN single point with band energies, 2 runs (10 atoms, 45 k-points): 20 s (bands at 8 k-points) and 54 s (bands at 62 k-points) on 4 vCPUs (Intel Xeon).", "Our DFT code, HSE06 single point with band energies (10 atoms, 48 k-points, bands at 1 k-point): 2.4 min on 16 vCPUs (Intel Xeon).", "Our DFT code, r²SCAN single point with band energies (10 atoms, 80 k-points, bands at 4 k-points): 21 s on 4 vCPUs (Intel Xeon).", "Our DFT code, r²SCAN DFPT Γ-point phonons, permittivity and Born charges with their ground state (10 atoms, 80 k-points, further k-points of its own for the field's response): 56 s on 16 vCPUs (AMD EPYC).", "pydefect, finite-size charge corrections, 10 runs: 2 to 3 s each on 4 vCPUs, summing to 21 s.", "Its runs, timed or not, include those on the perfect crystal, and any on an element, but not those behind its hull of competing phases."]}}